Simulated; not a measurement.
{"material": "amorphous Sc₀.₆Ga₀.₄O₁.₅ on GaN", "family": "amorphous insulators on GaN and silicon carbide", "design": {"channel": "GaN", "host": "Sc", "guest": "Ga", "share": 0.4, "nitrogen": 0}, "what": "one periodic stack of amorphous Sc₀.₆Ga₀.₄O₁.₅ and GaN(0001), with two interfaces", "formula": "Ga139Sc29H18N120O81", "method": "Quenched from the melt with the learned potential PET-MAD, and partly relaxed in r²SCAN with the channel's inner planes held. The barriers use this stack's line-up, HSE06 edges for the channel, and dielectric-dependent PBE0 edges for the vibrating glass. The channel is two mirrored halves, whose backs are capped with hydrogen and face each other across a gap.", "check_against_measurements": {"summary": "Barriers for holes were compared with 18 photoemission values from three groups, mostly of simple oxides on GaN. A change of insulator within one group's values was 0.63 eV off, against 1.03 eV for predicting no change, but among the metal oxides alone it was hardly better than predicting no change. Barriers for electrons failed the same check (1.6 eV off, no better than no change), and oxynitrides, the interface's own dipole and the other properties are unchecked.", "properties": {"barrier for holes": {"bar": "missed, with an error in a change of 0.63 eV, where 0.5 was allowed and predicting no change gives 1.03", "least_change_taken_as_resolved": "0.65 eV"}}, "failed": {"barrier for electrons": "an error in a change of 1.63 eV, against a bar of 0.50 and 1.60 for predicting no change"}}, "known_limit": "Against 12 measured cases on GaN and SiC, ten of this method's conduction edges were within about 0.8 eV, as often high as low. MgO's was about 3 eV too low, and that of an oxide of Al and Ti 1.5 eV too high. So a change in the barrier for electrons between insulators was no better than predicting none.", "caveats": ["By our own rule, a cell is partly crystallised if its cations' strongest Bragg peak is over half a perfect crystal's. Glassy ones have 0.15 to 0.4 of it, and some lie between.", "The hybrid's gaps of these glasses can miss those of real films by about 2 eV either way. Silica's is 9.9 eV against a measured 8.9 (Afanas'ev and Stesmans, 2000), and MgO's barriers on GaN are 2.3 eV for holes and 0.1 for electrons, against a measured 1.2 and 2.8 (Supardan and colleagues, 2019)."], "quench_ps": 13.8, "partly_crystallised": false, "strongest_bragg_peak_of_the_cations": 0.203, "barriers_ev": {"electrons": 1.02, "holes": 1.255}, "r2scan_gap_at_one_k_point_ev": 2.404, "largest_force_left_ev_angstrom": 0.039, "structure_from_learned_potential": {"lattice_angstrom": [[9.567, 5.524, 0.0], [-9.567, 5.524, 0.0], [0.0, 0.0, 46.855]], "sites_fractional": [["Ga", 0.9957, 0.4987, 0.5983], ["Ga", 0.1651, 0.8354, 0.5984], ["Ga", 0.9949, 0.9996, 0.5977], ["Ga", 0.1637, 0.334, 0.5996], ["Ga", 0.3296, 0.6656, 0.6001], ["Ga", 0.3273, 0.1691, 0.5985], ["Ga", 0.4956, 0.4998, 0.5977], ["Ga", 0.6605, 0.8342, 0.5986], ["Ga", 0.4951, 0.999, 0.5997], ["Ga", 0.661, 0.3302, 0.5998], ["Ga", 0.8268, 0.6624, 0.5977], ["Ga", 0.8298, 0.1657, 0.5988], ["N", 0.1647, 0.6673, 0.5856], ["N", 0.3305, 0.0028, 0.5852], ["N", 0.1609, 0.1676, 0.5849], ["N", 0.3287, 0.5003, 0.5855], ["N", 0.4927, 0.8315, 0.5852], ["N", 0.4952, 0.3327, 0.5848], ["N", 0.6626, 0.6681, 0.5849], ["N", 0.8283, 0.9988, 0.5845], ["N", 0.6622, 0.1646, 0.5859], ["N", 0.8288, 0.4967, 0.5849], ["N", 0.9956, 0.8312, 0.5852], ["N", 0.9977, 0.3328, 0.5851], ["Ga", 0.167, 0.6667, 0.5437], ["Ga", 0.3333, 0.0004, 0.5436], ["Ga", 0.1662, 0.1672, 0.5434], ["Ga", 0.3325, 0.5001, 0.5436], ["Ga", 0.4989, 0.833, 0.5437], ["Ga", 0.4996, 0.3329, 0.5434], ["Ga", 0.6662, 0.6672, 0.5433], ["Ga", 0.8326, 0.9999, 0.5433], ["Ga", 0.666, 0.1664, 0.544], ["Ga", 0.8327, 0.4992, 0.5434], ["Ga", 0.9997, 0.8331, 0.5434], ["Ga", 0.9999, 0.3331, 0.5436], ["N", 0.0, 0.5, 0.5297], ["N", 0.1667, 0.8333, 0.5297], ["N", 0.0, 0.0, 0.5297], ["N", 0.1667, 0.3333, 0.5297], ["N", 0.3333, 0.6667, 0.5297], ["N", 0.3333, 0.1667, 0.5297], ["N", 0.5, 0.5, 0.5297], ["N", 0.6667, 0.8333, 0.5297], ["N", 0.5, 0.0, 0.5297], ["N", 0.6667, 0.3333, 0.5297], ["N", 0.8333, 0.6667, 0.5297], ["N", 0.8333, 0.1667, 0.5297], ["Ga", 0.0, 0.5, 0.488], ["Ga", 0.1667, 0.8333, 0.488], ["Ga", 0.0, 0.0, 0.488], ["Ga", 0.1667, 0.3333, 0.488], ["Ga", 0.3333, 0.6667, 0.488], ["Ga", 0.3333, 0.1667, 0.488], ["Ga", 0.5, 0.5, 0.488], ["Ga", 0.6667, 0.8333, 0.488], ["Ga", 0.5, 0.0, 0.488], ["Ga", 0.6667, 0.3333, 0.488], ["Ga", 0.8333, 0.6667, 0.488], ["Ga", 0.8333, 0.1667, 0.488], ["N", 0.1667, 0.6667, 0.4743], ["N", 0.3333, 1.0, 0.4743], ["N", 0.1667, 0.1667, 0.4743], ["N", 0.3333, 0.5, 0.4743], ["N", 0.5, 0.8333, 0.4743], ["N", 0.5, 0.3333, 0.4743], ["N", 0.6667, 0.6667, 0.4743], ["N", 0.8333, 1.0, 0.4743], ["N", 0.6667, 0.1667, 0.4743], ["N", 0.8333, 0.5, 0.4743], ["N", 0.0, 0.8333, 0.4743], ["N", 1.0, 0.3333, 0.4743], ["Ga", 0.1667, 0.6667, 0.4325], ["Ga", 0.3333, 1.0, 0.4325], ["Ga", 0.1667, 0.1667, 0.4325], ["Ga", 0.3333, 0.5, 0.4325], ["Ga", 0.5, 0.8333, 0.4325], ["Ga", 0.5, 0.3333, 0.4325], ["Ga", 0.6667, 0.6667, 0.4325], ["Ga", 0.8333, 1.0, 0.4325], ["Ga", 0.6667, 0.1667, 0.4325], ["Ga", 0.8333, 0.5, 0.4325], ["Ga", 0.0, 0.8333, 0.4325], ["Ga", 1.0, 0.3333, 0.4325], ["N", 0.0, 0.5, 0.4189], ["N", 0.1667, 0.8333, 0.4189], ["N", 0.0, 0.0, 0.4189], ["N", 0.1667, 0.3333, 0.4189], ["N", 0.3333, 0.6667, 0.4189], ["N", 0.3333, 0.1667, 0.4189], ["N", 0.5, 0.5, 0.4189], ["N", 0.6667, 0.8333, 0.4189], ["N", 0.5, 0.0, 0.4189], ["N", 0.6667, 0.3333, 0.4189], ["N", 0.8333, 0.6667, 0.4189], ["N", 0.8333, 0.1667, 0.4189], ["Ga", 0.0, 0.5, 0.3771], ["Ga", 0.1667, 0.8333, 0.3771], ["Ga", 0.0, 0.0, 0.3771], ["Ga", 0.1667, 0.3333, 0.3771], ["Ga", 0.3333, 0.6667, 0.3771], ["Ga", 0.3333, 0.1667, 0.3771], ["Ga", 0.5, 0.5, 0.3771], ["Ga", 0.6667, 0.8333, 0.3771], ["Ga", 0.5, 0.0, 0.3771], ["Ga", 0.6667, 0.3333, 0.3771], ["Ga", 0.8333, 0.6667, 0.3771], ["Ga", 0.8333, 0.1667, 0.3771], ["N", 0.1667, 0.6667, 0.3634], ["N", 0.3333, 1.0, 0.3634], ["N", 0.1667, 0.1667, 0.3634], ["N", 0.3333, 0.5, 0.3634], ["N", 0.5, 0.8333, 0.3634], ["N", 0.5, 0.3333, 0.3634], ["N", 0.6667, 0.6667, 0.3634], ["N", 0.8333, 1.0, 0.3634], ["N", 0.6667, 0.1667, 0.3634], ["N", 0.8333, 0.5, 0.3634], ["N", 0.0, 0.8333, 0.3634], ["N", 1.0, 0.3333, 0.3634], ["H", 0.3333, 1.0, 0.3417], ["H", 0.1667, 0.1667, 0.3417], ["H", 0.3333, 0.5, 0.3417], ["H", 0.5, 0.8333, 0.3417], ["H", 0.6667, 0.6667, 0.3417], ["H", 0.6667, 0.1667, 0.3417], ["H", 0.8333, 0.5, 0.3417], ["H", 0.0, 0.8333, 0.3417], ["H", 1.0, 0.3333, 0.3417], ["Ga", 0.9993, 0.496, 0.9998], ["Ga", 0.1703, 0.8318, 0.0005], ["Ga", 0.9963, 0.9962, 0.9996], ["Ga", 0.1685, 0.3306, 0.0008], ["Ga", 0.3349, 0.6637, 0.0004], ["Ga", 0.333, 0.1577, 0.0003], ["Ga", 0.502, 0.4954, 0.9991], ["Ga", 0.6624, 0.8271, 0.0005], ["Ga", 0.5045, 0.0018, 0.9997], ["Ga", 0.6667, 0.3296, 0.0027], ["Ga", 0.8358, 0.6641, 0.9996], ["Ga", 0.8307, 0.1614, 0.998], ["N", 0.1673, 0.662, 0.0136], ["N", 0.336, 0.9952, 0.0147], ["N", 0.1653, 0.1615, 0.0136], ["N", 0.3373, 0.4974, 0.0138], ["N", 0.499, 0.8318, 0.0135], ["N", 0.497, 0.329, 0.0135], ["N", 0.6677, 0.6624, 0.0132], ["N", 0.8293, 0.995, 0.0132], ["N", 0.6698, 0.1649, 0.0145], ["N", 0.8354, 0.4987, 0.0142], ["N", 0.0009, 0.8317, 0.0129], ["N", 0.998, 0.328, 0.0127], ["Ga", 0.1668, 0.6659, 0.0552], ["Ga", 0.3339, 0.9995, 0.0557], ["Ga", 0.1664, 0.1658, 0.0553], ["Ga", 0.3343, 0.4998, 0.0554], ["Ga", 0.4997, 0.8335, 0.0553], ["Ga", 0.499, 0.3329, 0.0554], ["Ga", 0.6669, 0.6659, 0.0552], ["Ga", 0.8329, 0.9998, 0.055], ["Ga", 0.6674, 0.1658, 0.0557], ["Ga", 0.8343, 0.5003, 0.0556], ["Ga", 0.0002, 0.8333, 0.0551], ["Ga", 0.9991, 0.3322, 0.0548], ["N", 0.0, 0.5, 0.0691], ["N", 0.1667, 0.8333, 0.0691], ["N", 0.0, 0.0, 0.0691], ["N", 0.1667, 0.3333, 0.0691], ["N", 0.3333, 0.6667, 0.0691], ["N", 0.3333, 0.1667, 0.0691], ["N", 0.5, 0.5, 0.0691], ["N", 0.6667, 0.8333, 0.0691], ["N", 0.5, 0.0, 0.0691], ["N", 0.6667, 0.3333, 0.0691], ["N", 0.8333, 0.6667, 0.0691], ["N", 0.8333, 0.1667, 0.0691], ["Ga", 0.0, 0.5, 0.1109], ["Ga", 0.1667, 0.8333, 0.1109], ["Ga", 0.0, 0.0, 0.1109], ["Ga", 0.1667, 0.3333, 0.1109], ["Ga", 0.3333, 0.6667, 0.1109], ["Ga", 0.3333, 0.1667, 0.1109], ["Ga", 0.5, 0.5, 0.1109], ["Ga", 0.6667, 0.8333, 0.1109], ["Ga", 0.5, 0.0, 0.1109], ["Ga", 0.6667, 0.3333, 0.1109], ["Ga", 0.8333, 0.6667, 0.1109], ["Ga", 0.8333, 0.1667, 0.1109], ["N", 0.1667, 0.6667, 0.1245], ["N", 0.3333, 1.0, 0.1245], ["N", 0.1667, 0.1667, 0.1245], ["N", 0.3333, 0.5, 0.1245], ["N", 0.5, 0.8333, 0.1245], ["N", 0.5, 0.3333, 0.1245], ["N", 0.6667, 0.6667, 0.1245], ["N", 0.8333, 1.0, 0.1245], ["N", 0.6667, 0.1667, 0.1245], ["N", 0.8333, 0.5, 0.1245], ["N", 0.0, 0.8333, 0.1245], ["N", 1.0, 0.3333, 0.1245], ["Ga", 0.1667, 0.6667, 0.1663], ["Ga", 0.3333, 1.0, 0.1663], ["Ga", 0.1667, 0.1667, 0.1663], ["Ga", 0.3333, 0.5, 0.1663], ["Ga", 0.5, 0.8333, 0.1663], ["Ga", 0.5, 0.3333, 0.1663], ["Ga", 0.6667, 0.6667, 0.1663], ["Ga", 0.8333, 1.0, 0.1663], ["Ga", 0.6667, 0.1667, 0.1663], ["Ga", 0.8333, 0.5, 0.1663], ["Ga", 0.0, 0.8333, 0.1663], ["Ga", 1.0, 0.3333, 0.1663], ["N", 0.0, 0.5, 0.1799], ["N", 0.1667, 0.8333, 0.1799], ["N", 0.0, 0.0, 0.1799], ["N", 0.1667, 0.3333, 0.1799], ["N", 0.3333, 0.6667, 0.1799], ["N", 0.3333, 0.1667, 0.1799], ["N", 0.5, 0.5, 0.1799], ["N", 0.6667, 0.8333, 0.1799], ["N", 0.5, 0.0, 0.1799], ["N", 0.6667, 0.3333, 0.1799], ["N", 0.8333, 0.6667, 0.1799], ["N", 0.8333, 0.1667, 0.1799], ["Ga", 0.0, 0.5, 0.2217], ["Ga", 0.1667, 0.8333, 0.2217], ["Ga", 0.0, 0.0, 0.2217], ["Ga", 0.1667, 0.3333, 0.2217], ["Ga", 0.3333, 0.6667, 0.2217], ["Ga", 0.3333, 0.1667, 0.2217], ["Ga", 0.5, 0.5, 0.2217], ["Ga", 0.6667, 0.8333, 0.2217], ["Ga", 0.5, 0.0, 0.2217], ["Ga", 0.6667, 0.3333, 0.2217], ["Ga", 0.8333, 0.6667, 0.2217], ["Ga", 0.8333, 0.1667, 0.2217], ["N", 0.1667, 0.6667, 0.2354], ["N", 0.3333, 1.0, 0.2354], ["N", 0.1667, 0.1667, 0.2354], ["N", 0.3333, 0.5, 0.2354], ["N", 0.5, 0.8333, 0.2354], ["N", 0.5, 0.3333, 0.2354], ["N", 0.6667, 0.6667, 0.2354], ["N", 0.8333, 1.0, 0.2354], ["N", 0.6667, 0.1667, 0.2354], ["N", 0.8333, 0.5, 0.2354], ["N", 0.0, 0.8333, 0.2354], ["N", 1.0, 0.3333, 0.2354], ["H", 0.3333, 1.0, 0.2571], ["H", 0.1667, 0.1667, 0.2571], ["H", 0.3333, 0.5, 0.2571], ["H", 0.5, 0.8333, 0.2571], ["H", 0.6667, 0.6667, 0.2571], ["H", 0.6667, 0.1667, 0.2571], ["H", 0.8333, 0.5, 0.2571], ["H", 0.0, 0.8333, 0.2571], ["H", 1.0, 0.3333, 0.2571], ["O", 0.1064, 0.2263, 0.748], ["O", 0.8161, 0.8257, 0.682], ["Ga", 0.6518, 0.4867, 0.6519], ["O", 0.426, 0.5472, 0.7845], ["Ga", 0.5029, 0.657, 0.9432], ["Ga", 0.2903, 0.8537, 0.8296], ["O", 0.2008, 0.9597, 0.9075], ["O", 0.7592, 0.2065, 0.7957], ["O", 0.8641, 0.3157, 0.6961], ["O", 0.4659, 0.9802, 0.6388], ["Sc", 0.9913, 0.329, 0.6615], ["Sc", 0.3503, 0.9626, 0.9365], ["O", 0.442, 0.1636, 0.698], ["Ga", 0.8092, 0.979, 0.9439], ["Sc", 0.9017, 0.724, 0.8272], ["O", 0.1015, 0.3563, 0.9066], ["Sc", 0.7502, 0.3535, 0.8258], ["Sc", 0.1529, 0.7994, 0.8809], ["O", 0.6762, 0.7343, 0.7358], ["Ga", 0.6867, 0.4895, 0.9446], ["Sc", 0.4176, 0.1855, 0.8259], ["Sc", 0.3349, 0.0254, 0.6609], ["Sc", 0.8502, 0.7552, 0.7598], ["O", 0.2689, 0.6984, 0.856], ["O", 0.5379, 0.5167, 0.9574], ["Sc", 0.2771, 0.3785, 0.886], ["O", 0.1138, 0.355, 0.7991], ["O", 0.6502, 0.8631, 0.6373], ["O", 0.2715, 0.2197, 0.8027], ["Ga", 0.0246, 0.4716, 0.7176], ["Ga", 0.421, 0.0133, 0.7203], ["O", 0.6668, 0.3347, 0.9638], ["O", 0.3961, 0.0039, 0.8042], ["Sc", 0.1738, 0.1607, 0.9442], ["O", 0.2728, 0.9371, 0.7455], ["O", 0.9797, 0.0088, 0.96], ["O", 0.62, 0.4954, 0.6909], ["Ga", 0.3478, 0.7084, 0.8927], ["Sc", 0.7577, 0.9076, 0.816], ["O", 0.317, 0.3405, 0.6843], ["O", 0.0127, 0.4963, 0.6375], ["Ga", 0.9384, 0.2728, 0.8844], ["O", 0.1808, 0.3335, 0.9615], ["Sc", 0.9694, 0.8162, 0.6584], ["O", 0.6529, 0.8162, 0.9601], ["O", 0.0178, 0.6985, 0.6846], ["O", 0.0833, 0.6476, 0.7384], ["O", 0.9344, 0.0717, 0.8034], ["O", 0.0067, 0.157, 0.6823], ["O", 0.8433, 0.6456, 0.9597], ["O", 0.0125, 0.7433, 0.7827], ["O", 0.1946, 0.4007, 0.8505], ["O", 0.4895, 0.1351, 0.9092], ["O", 0.2651, 0.7145, 0.7975], ["Sc", 0.1471, 0.6588, 0.6609], ["Sc", 0.1165, 0.2104, 0.8292], ["Ga", 0.1907, 0.7811, 0.7686], ["O", 0.9831, 0.9899, 0.6372], ["Sc", 0.008, 0.0746, 0.7216], ["O", 0.8037, 0.135, 0.9583], ["Sc", 0.4955, 0.8422, 0.664], ["O", 0.1014, 0.7918, 0.8391], ["Ga", 0.8233, 0.9657, 0.8731], ["O", 0.296, 0.1558, 0.6377], ["O", 0.7269, 0.422, 0.9122], ["O", 0.811, 0.6482, 0.6374], ["O", 0.5824, 0.3461, 0.8023], ["O", 0.8499, 0.1687, 0.6378], ["Ga", 0.4213, 0.7075, 0.7796], ["O", 0.1599, 0.8339, 0.6382], ["O", 0.3101, 0.2218, 0.8581], ["Sc", 0.6654, 0.1971, 0.9347], ["O", 0.016, 0.5064, 0.9598], ["O", 0.9311, 0.4139, 0.8636], ["O", 0.9507, 0.4904, 0.8088], ["O", 0.2949, 0.248, 0.9113], ["Ga", 0.6543, 0.6785, 0.6976], ["O", 0.5174, 0.0299, 0.961], ["Sc", 0.1203, 0.8452, 0.7135], ["O", 0.5907, 0.0781, 0.7391], ["Sc", 0.5782, 0.0602, 0.7845], ["O", 0.4887, 0.6656, 0.6843], ["O", 0.4997, 0.5054, 0.6372], ["O", 0.6721, 0.9573, 0.8514], ["Sc", 0.2695, 0.3411, 0.7728], ["O", 0.1458, 0.0012, 0.6842], ["O", 0.596, 0.2056, 0.8478], ["Ga", 0.7556, 0.1522, 0.7145], ["O", 0.3291, 0.6577, 0.6414], ["O", 0.6444, 0.3327, 0.6382], ["O", 0.1812, 0.6629, 0.913], ["O", 0.9439, 0.3742, 0.75], ["O", 0.3463, 0.6421, 0.9611], ["O", 0.8591, 0.8579, 0.8471], ["Sc", 0.9255, 0.5276, 0.7694], ["O", 0.6604, 0.9799, 0.6925], ["Ga", 0.3354, 0.1268, 0.8891], ["Sc", 0.6147, 0.8763, 0.7361], ["Sc", 0.5707, 0.0497, 0.8749], ["O", 0.7639, 0.546, 0.7568], ["O", 0.7557, 0.7311, 0.7972], ["O", 0.5969, 0.8836, 0.7859], ["Sc", 0.9405, 0.218, 0.7757], ["O", 0.8288, 0.0673, 0.7391], ["O", 0.9621, 0.68, 0.8973], ["O", 0.1774, 0.3424, 0.6403], ["O", 0.4013, 0.583, 0.9075], ["Sc", 0.1178, 0.5077, 0.8304], ["O", 0.3347, 0.8782, 0.6902], ["O", 0.7934, 0.9092, 0.909], ["Sc", 0.0223, 0.6736, 0.9389], ["O", 0.177, 0.8223, 0.9613], ["O", 0.7577, 0.1703, 0.899], ["O", 0.3065, 0.1186, 0.9621], ["Sc", 0.167, 0.4911, 0.9395], ["O", 0.4419, 0.369, 0.7455], ["O", 0.4149, 0.7726, 0.7442], ["O", 0.9716, 0.1458, 0.8647], ["O", 0.3524, 0.985, 0.8603], ["O", 0.7819, 0.5381, 0.8465], ["O", 0.9949, 0.8968, 0.7344], ["Ga", 0.3609, 0.505, 0.6615], ["Sc", 0.5822, 0.4895, 0.7765], ["Ga", 0.8402, 0.5088, 0.8814], ["O", 0.1385, 0.5045, 0.6875], ["Ga", 0.1732, 0.18, 0.6625], ["O", 0.4529, 0.8852, 0.9049], ["Sc", 0.8215, 0.9939, 0.66], ["Ga", 0.4535, 0.3355, 0.7073]]}, "structure_after_r2scan": {"lattice_angstrom": [[9.567, 5.524, 0.0], [-9.567, 5.524, 0.0], [0.0, 0.0, 46.855]], "sites_fractional": [["Ga", 0.9984, 0.5018, 0.5982], ["Ga", 0.1678, 0.8385, 0.5982], ["Ga", 0.9971, 0.0017, 0.5976], ["Ga", 0.1666, 0.3369, 0.5996], ["Ga", 0.3329, 0.6687, 0.6], ["Ga", 0.3297, 0.1721, 0.5982], ["Ga", 0.498, 0.5024, 0.598], ["Ga", 0.6636, 0.8374, 0.5988], ["Ga", 0.4976, 0.0015, 0.5995], ["Ga", 0.6633, 0.3329, 0.6], ["Ga", 0.8292, 0.6647, 0.5978], ["Ga", 0.833, 0.1688, 0.5989], ["N", 0.1677, 0.6702, 0.5856], ["N", 0.333, 0.0057, 0.5851], ["N", 0.1629, 0.1701, 0.5849], ["N", 0.3315, 0.5029, 0.5856], ["N", 0.4957, 0.8341, 0.5852], ["N", 0.4978, 0.3357, 0.5848], ["N", 0.6649, 0.6706, 0.5851], ["N", 0.8308, 0.0016, 0.5846], ["N", 0.6652, 0.1674, 0.586], ["N", 0.8312, 0.4991, 0.5849], ["N", 0.9977, 0.8333, 0.5852], ["N", 0.0007, 0.3358, 0.5852], ["Ga", 0.1673, 0.6672, 0.5437], ["Ga", 0.3337, 0.001, 0.5435], ["Ga", 0.1663, 0.1675, 0.5433], ["Ga", 0.3328, 0.5005, 0.5437], ["Ga", 0.4992, 0.8333, 0.5437], ["Ga", 0.5, 0.3335, 0.5435], ["Ga", 0.6665, 0.6676, 0.5434], ["Ga", 0.8328, 0.0003, 0.5433], ["Ga", 0.6665, 0.1668, 0.544], ["Ga", 0.8329, 0.4994, 0.5435], ["Ga", 0.9997, 0.8332, 0.5434], ["Ga", 0.0003, 0.3334, 0.5436], ["N", 0.0, 0.5, 0.5297], ["N", 0.1667, 0.8333, 0.5297], ["N", 0.0, 0.0, 0.5297], ["N", 0.1667, 0.3333, 0.5297], ["N", 0.3333, 0.6667, 0.5297], ["N", 0.3333, 0.1667, 0.5297], ["N", 0.5, 0.5, 0.5297], ["N", 0.6667, 0.8333, 0.5297], ["N", 0.5, 0.0, 0.5297], ["N", 0.6667, 0.3333, 0.5297], ["N", 0.8333, 0.6667, 0.5297], ["N", 0.8333, 0.1667, 0.5297], ["Ga", 0.0, 0.5, 0.488], ["Ga", 0.1667, 0.8333, 0.488], ["Ga", 0.0, 0.0, 0.488], ["Ga", 0.1667, 0.3333, 0.488], ["Ga", 0.3333, 0.6667, 0.488], ["Ga", 0.3333, 0.1667, 0.488], ["Ga", 0.5, 0.5, 0.488], ["Ga", 0.6667, 0.8333, 0.488], ["Ga", 0.5, 0.0, 0.488], ["Ga", 0.6667, 0.3333, 0.488], ["Ga", 0.8333, 0.6667, 0.488], ["Ga", 0.8333, 0.1667, 0.488], ["N", 0.1667, 0.6667, 0.4743], ["N", 0.3333, 1.0, 0.4743], ["N", 0.1667, 0.1667, 0.4743], ["N", 0.3333, 0.5, 0.4743], ["N", 0.5, 0.8333, 0.4743], ["N", 0.5, 0.3333, 0.4743], ["N", 0.6667, 0.6667, 0.4743], ["N", 0.8333, 1.0, 0.4743], ["N", 0.6667, 0.1667, 0.4743], ["N", 0.8333, 0.5, 0.4743], ["N", 0.0, 0.8333, 0.4743], ["N", 1.0, 0.3333, 0.4743], ["Ga", 0.1667, 0.6667, 0.4325], ["Ga", 0.3333, 1.0, 0.4325], ["Ga", 0.1667, 0.1667, 0.4325], ["Ga", 0.3333, 0.5, 0.4325], ["Ga", 0.5, 0.8333, 0.4325], ["Ga", 0.5, 0.3333, 0.4325], ["Ga", 0.6667, 0.6667, 0.4325], ["Ga", 0.8333, 1.0, 0.4325], ["Ga", 0.6667, 0.1667, 0.4325], ["Ga", 0.8333, 0.5, 0.4325], ["Ga", 0.0, 0.8333, 0.4325], ["Ga", 1.0, 0.3333, 0.4325], ["N", 0.0, 0.5, 0.4189], ["N", 0.1667, 0.8333, 0.4189], ["N", 0.0, 0.0, 0.4189], ["N", 0.1667, 0.3333, 0.4189], ["N", 0.3333, 0.6667, 0.4189], ["N", 0.3333, 0.1667, 0.4189], ["N", 0.5, 0.5, 0.4189], ["N", 0.6667, 0.8333, 0.4189], ["N", 0.5, 0.0, 0.4189], ["N", 0.6667, 0.3333, 0.4189], ["N", 0.8333, 0.6667, 0.4189], ["N", 0.8333, 0.1667, 0.4189], ["Ga", 0.0, 0.5, 0.3771], ["Ga", 0.1667, 0.8333, 0.3771], ["Ga", 0.0, 0.0, 0.3771], ["Ga", 0.1667, 0.3333, 0.3771], ["Ga", 0.3333, 0.6667, 0.3771], ["Ga", 0.3333, 0.1667, 0.3771], ["Ga", 0.5, 0.5, 0.3771], ["Ga", 0.6667, 0.8333, 0.3771], ["Ga", 0.5, 0.0, 0.3771], ["Ga", 0.6667, 0.3333, 0.3771], ["Ga", 0.8333, 0.6667, 0.3771], ["Ga", 0.8333, 0.1667, 0.3771], ["N", 0.1667, 0.6667, 0.3634], ["N", 0.3333, 1.0, 0.3634], ["N", 0.1667, 0.1667, 0.3634], ["N", 0.3333, 0.5, 0.3634], ["N", 0.5, 0.8333, 0.3634], ["N", 0.5, 0.3333, 0.3634], ["N", 0.6667, 0.6667, 0.3634], ["N", 0.8333, 1.0, 0.3634], ["N", 0.6667, 0.1667, 0.3634], ["N", 0.8333, 0.5, 0.3634], ["N", 0.0, 0.8333, 0.3634], ["N", 1.0, 0.3333, 0.3634], ["H", 0.3333, 1.0, 0.3417], ["H", 0.1667, 0.1667, 0.3417], ["H", 0.3333, 0.5, 0.3417], ["H", 0.5, 0.8333, 0.3417], ["H", 0.6667, 0.6667, 0.3417], ["H", 0.6667, 0.1667, 0.3417], ["H", 0.8333, 0.5, 0.3417], ["H", 0.0, 0.8333, 0.3417], ["H", 1.0, 0.3333, 0.3417], ["Ga", 1.0, 0.496, 0.0009], ["Ga", 0.1693, 0.8306, 0.9992], ["Ga", 0.0012, 0.0001, 0.9986], ["Ga", 0.1704, 0.3291, 0.0026], ["Ga", 0.3349, 0.6634, 0.0003], ["Ga", 0.3314, 0.1607, 0.0003], ["Ga", 0.5047, 0.4992, 0.9985], ["Ga", 0.6646, 0.8288, 0.0002], ["Ga", 0.505, 0.002, 0.9992], ["Ga", 0.6678, 0.3321, 0.0016], ["Ga", 0.8395, 0.6672, 0.9998], ["Ga", 0.8338, 0.1627, 0.9991], ["N", 0.1687, 0.6639, 0.0137], ["N", 0.336, 0.9962, 0.0137], ["N", 0.1659, 0.1606, 0.0148], ["N", 0.3399, 0.499, 0.014], ["N", 0.5003, 0.8326, 0.0132], ["N", 0.4986, 0.3315, 0.013], ["N", 0.6702, 0.6649, 0.0132], ["N", 0.8322, 0.9956, 0.0131], ["N", 0.6704, 0.1667, 0.0139], ["N", 0.8353, 0.4992, 0.0144], ["N", 0.004, 0.8349, 0.0127], ["N", 0.9999, 0.3283, 0.0137], ["Ga", 0.1672, 0.6668, 0.0553], ["Ga", 0.3337, 0.9992, 0.0551], ["Ga", 0.1662, 0.1651, 0.0557], ["Ga", 0.335, 0.5003, 0.0555], ["Ga", 0.4999, 0.8337, 0.0551], ["Ga", 0.4992, 0.3334, 0.0551], ["Ga", 0.6671, 0.6663, 0.0551], ["Ga", 0.8336, 0.9997, 0.0549], ["Ga", 0.6672, 0.1664, 0.0554], ["Ga", 0.8339, 0.5003, 0.0556], ["Ga", 0.0009, 0.8341, 0.0548], ["Ga", 0.9993, 0.3324, 0.0554], ["N", 0.0, 0.5, 0.0691], ["N", 0.1667, 0.8333, 0.0691], ["N", 0.0, 0.0, 0.0691], ["N", 0.1667, 0.3333, 0.0691], ["N", 0.3333, 0.6667, 0.0691], ["N", 0.3333, 0.1667, 0.0691], ["N", 0.5, 0.5, 0.0691], ["N", 0.6667, 0.8333, 0.0691], ["N", 0.5, 0.0, 0.0691], ["N", 0.6667, 0.3333, 0.0691], ["N", 0.8333, 0.6667, 0.0691], ["N", 0.8333, 0.1667, 0.0691], ["Ga", 0.0, 0.5, 0.1109], ["Ga", 0.1667, 0.8333, 0.1109], ["Ga", 0.0, 0.0, 0.1109], ["Ga", 0.1667, 0.3333, 0.1109], ["Ga", 0.3333, 0.6667, 0.1109], ["Ga", 0.3333, 0.1667, 0.1109], ["Ga", 0.5, 0.5, 0.1109], ["Ga", 0.6667, 0.8333, 0.1109], ["Ga", 0.5, 0.0, 0.1109], ["Ga", 0.6667, 0.3333, 0.1109], ["Ga", 0.8333, 0.6667, 0.1109], ["Ga", 0.8333, 0.1667, 0.1109], ["N", 0.1667, 0.6667, 0.1245], ["N", 0.3333, 1.0, 0.1245], ["N", 0.1667, 0.1667, 0.1245], ["N", 0.3333, 0.5, 0.1245], ["N", 0.5, 0.8333, 0.1245], ["N", 0.5, 0.3333, 0.1245], ["N", 0.6667, 0.6667, 0.1245], ["N", 0.8333, 1.0, 0.1245], ["N", 0.6667, 0.1667, 0.1245], ["N", 0.8333, 0.5, 0.1245], ["N", 0.0, 0.8333, 0.1245], ["N", 1.0, 0.3333, 0.1245], ["Ga", 0.1667, 0.6667, 0.1663], ["Ga", 0.3333, 1.0, 0.1663], ["Ga", 0.1667, 0.1667, 0.1663], ["Ga", 0.3333, 0.5, 0.1663], ["Ga", 0.5, 0.8333, 0.1663], ["Ga", 0.5, 0.3333, 0.1663], ["Ga", 0.6667, 0.6667, 0.1663], ["Ga", 0.8333, 1.0, 0.1663], ["Ga", 0.6667, 0.1667, 0.1663], ["Ga", 0.8333, 0.5, 0.1663], ["Ga", 0.0, 0.8333, 0.1663], ["Ga", 1.0, 0.3333, 0.1663], ["N", 0.0, 0.5, 0.1799], ["N", 0.1667, 0.8333, 0.1799], ["N", 0.0, 0.0, 0.1799], ["N", 0.1667, 0.3333, 0.1799], ["N", 0.3333, 0.6667, 0.1799], ["N", 0.3333, 0.1667, 0.1799], ["N", 0.5, 0.5, 0.1799], ["N", 0.6667, 0.8333, 0.1799], ["N", 0.5, 0.0, 0.1799], ["N", 0.6667, 0.3333, 0.1799], ["N", 0.8333, 0.6667, 0.1799], ["N", 0.8333, 0.1667, 0.1799], ["Ga", 0.0, 0.5, 0.2217], ["Ga", 0.1667, 0.8333, 0.2217], ["Ga", 0.0, 0.0, 0.2217], ["Ga", 0.1667, 0.3333, 0.2217], ["Ga", 0.3333, 0.6667, 0.2217], ["Ga", 0.3333, 0.1667, 0.2217], ["Ga", 0.5, 0.5, 0.2217], ["Ga", 0.6667, 0.8333, 0.2217], ["Ga", 0.5, 0.0, 0.2217], ["Ga", 0.6667, 0.3333, 0.2217], ["Ga", 0.8333, 0.6667, 0.2217], ["Ga", 0.8333, 0.1667, 0.2217], ["N", 0.1667, 0.6667, 0.2354], ["N", 0.3333, 1.0, 0.2354], ["N", 0.1667, 0.1667, 0.2354], ["N", 0.3333, 0.5, 0.2354], ["N", 0.5, 0.8333, 0.2354], ["N", 0.5, 0.3333, 0.2354], ["N", 0.6667, 0.6667, 0.2354], ["N", 0.8333, 1.0, 0.2354], ["N", 0.6667, 0.1667, 0.2354], ["N", 0.8333, 0.5, 0.2354], ["N", 0.0, 0.8333, 0.2354], ["N", 1.0, 0.3333, 0.2354], ["H", 0.3333, 1.0, 0.2571], ["H", 0.1667, 0.1667, 0.2571], ["H", 0.3333, 0.5, 0.2571], ["H", 0.5, 0.8333, 0.2571], ["H", 0.6667, 0.6667, 0.2571], ["H", 0.6667, 0.1667, 0.2571], ["H", 0.8333, 0.5, 0.2571], ["H", 0.0, 0.8333, 0.2571], ["H", 1.0, 0.3333, 0.2571], ["O", 0.1225, 0.2464, 0.7494], ["O", 0.8229, 0.8314, 0.6819], ["Ga", 0.6561, 0.4921, 0.6521], ["O", 0.4371, 0.5692, 0.7843], ["Ga", 0.5027, 0.6635, 0.9423], ["Ga", 0.3085, 0.8766, 0.829], ["O", 0.2236, 0.0457, 0.9076], ["O", 0.7723, 0.2362, 0.7942], ["O", 0.8777, 0.331, 0.6957], ["O", 0.4714, 0.9858, 0.6385], ["Sc", 0.9997, 0.3386, 0.6611], ["Sc", 0.3398, 0.9864, 0.9395], ["O", 0.4502, 0.1766, 0.6981], ["Ga", 0.8167, 0.9818, 0.9441], ["Sc", 0.927, 0.7567, 0.8264], ["O", 0.1165, 0.3213, 0.9094], ["Sc", 0.7686, 0.3868, 0.8244], ["Sc", 0.1894, 0.8907, 0.8804], ["O", 0.6863, 0.7457, 0.7359], ["Ga", 0.6995, 0.5034, 0.9444], ["Sc", 0.436, 0.2127, 0.8272], ["Sc", 0.3461, 0.0385, 0.6606], ["Sc", 0.8663, 0.7761, 0.7593], ["O", 0.2691, 0.7083, 0.8537], ["O", 0.5508, 0.5323, 0.9573], ["Sc", 0.3101, 0.4103, 0.8861], ["O", 0.1239, 0.3713, 0.7998], ["O", 0.6574, 0.8708, 0.6373], ["O", 0.2793, 0.2363, 0.8064], ["Ga", 0.0391, 0.493, 0.7168], ["Ga", 0.4346, 0.0269, 0.7198], ["O", 0.6682, 0.3402, 0.9622], ["O", 0.4187, 0.0341, 0.8037], ["Sc", 0.1807, 0.1768, 0.9383], ["O", 0.2872, 0.9596, 0.7449], ["O", 0.9888, 0.0179, 0.959], ["O", 0.6275, 0.5041, 0.6914], ["Ga", 0.2946, 0.6926, 0.8931], ["Sc", 0.7659, 0.9244, 0.8155], ["O", 0.3236, 0.3497, 0.6851], ["O", 0.0196, 0.5042, 0.6373], ["Ga", 0.9638, 0.2904, 0.8856], ["O", 0.1826, 0.3232, 0.9641], ["Sc", 0.9752, 0.8216, 0.6583], ["O", 0.6537, 0.8235, 0.9598], ["O", 0.0298, 0.7096, 0.6849], ["O", 0.1004, 0.6701, 0.7381], ["O", 0.9389, 0.0903, 0.8024], ["O", 0.0157, 0.1669, 0.6822], ["O", 0.8554, 0.6531, 0.9607], ["O", 0.028, 0.767, 0.7823], ["O", 0.1991, 0.4098, 0.8527], ["O", 0.5167, 0.1503, 0.9095], ["O", 0.2845, 0.7455, 0.7962], ["Sc", 0.1554, 0.6686, 0.66], ["Sc", 0.1129, 0.2242, 0.8286], ["Ga", 0.2048, 0.8067, 0.7683], ["O", 0.9877, 0.9935, 0.637], ["Sc", 0.0252, 0.0973, 0.7222], ["O", 0.8085, 0.1368, 0.9594], ["Sc", 0.5036, 0.8505, 0.6639], ["O", 0.1306, 0.8528, 0.8378], ["Ga", 0.8266, 0.9807, 0.8729], ["O", 0.304, 0.1658, 0.6374], ["O", 0.7895, 0.4776, 0.9137], ["O", 0.817, 0.6519, 0.6375], ["O", 0.5966, 0.3794, 0.8038], ["O", 0.8586, 0.1763, 0.6378], ["Ga", 0.4348, 0.7307, 0.7786], ["O", 0.1659, 0.8413, 0.6379], ["O", 0.3712, 0.2784, 0.8624], ["Sc", 0.6823, 0.1984, 0.9369], ["O", 0.0142, 0.496, 0.9618], ["O", 0.9568, 0.4316, 0.8637], ["O", 0.9707, 0.5163, 0.8085], ["O", 0.3628, 0.3242, 0.9175], ["Ga", 0.6614, 0.6871, 0.6978], ["O", 0.5155, 0.0302, 0.9602], ["Sc", 0.1344, 0.863, 0.7128], ["O", 0.6061, 0.0964, 0.7379], ["Sc", 0.5933, 0.0836, 0.7832], ["O", 0.4961, 0.6742, 0.6843], ["O", 0.504, 0.5104, 0.6376], ["O", 0.6786, 0.9773, 0.8511], ["Sc", 0.2838, 0.3574, 0.7745], ["O", 0.1571, 0.0132, 0.6832], ["O", 0.6246, 0.2428, 0.8483], ["Ga", 0.7674, 0.1668, 0.7132], ["O", 0.3369, 0.6659, 0.6412], ["O", 0.6486, 0.3378, 0.6384], ["O", 0.1306, 0.5778, 0.912], ["O", 0.9629, 0.3985, 0.7493], ["O", 0.343, 0.6352, 0.9612], ["O", 0.8672, 0.8773, 0.8468], ["Sc", 0.9443, 0.5508, 0.7691], ["O", 0.6742, 0.9916, 0.6922], ["Ga", 0.3961, 0.2045, 0.8955], ["Sc", 0.6334, 0.8951, 0.7358], ["Sc", 0.5963, 0.0891, 0.8722], ["O", 0.7808, 0.5667, 0.7574], ["O", 0.7712, 0.7533, 0.7965], ["O", 0.6119, 0.9058, 0.7849], ["Sc", 0.953, 0.2413, 0.775], ["O", 0.8446, 0.0885, 0.7386], ["O", 0.0147, 0.7251, 0.8955], ["O", 0.1843, 0.3496, 0.6403], ["O", 0.4075, 0.6143, 0.9059], ["Sc", 0.1286, 0.5217, 0.832], ["O", 0.3466, 0.8928, 0.69], ["O", 0.788, 0.9194, 0.9084], ["Sc", 0.0218, 0.6571, 0.9366], ["O", 0.1732, 0.8187, 0.9597], ["O", 0.7786, 0.1905, 0.8996], ["O", 0.2995, 0.1261, 0.9622], ["Sc", 0.1605, 0.4692, 0.9423], ["O", 0.4542, 0.3851, 0.7464], ["O", 0.4339, 0.7953, 0.7427], ["O", 0.9751, 0.1562, 0.8635], ["O", 0.386, 0.0144, 0.8584], ["O", 0.8188, 0.5727, 0.8469], ["O", 0.0102, 0.9178, 0.7337], ["Ga", 0.3669, 0.5135, 0.6619], ["Sc", 0.5989, 0.5185, 0.7762], ["Ga", 0.891, 0.5493, 0.8804], ["O", 0.1513, 0.5174, 0.6869], ["Ga", 0.183, 0.1903, 0.6627], ["O", 0.3254, 0.8598, 0.9063], ["Sc", 0.8304, 0.0014, 0.6599], ["Ga", 0.4617, 0.347, 0.7082]]}, "definitions": "The barrier for holes is the channel's valence edge less the insulator's, and that for electrons is the insulator's conduction edge less the channel's. By our own rule, the glass's valence edge passes over one filled level for every 20 anions, which in oxides usually puts it 0.2 to 0.7 eV under the highest, and with nitrogen can put it further. Its conduction edge passes over up to as many empty levels that are spread over fewer than ten atoms.", "run_times": ["r²SCAN and HSE06 on the channel's crystal (4 atoms): 11 s on 16 vCPUs (Intel Xeon).", "melt, quench and vibrations of the glass with PET-MAD, 6 runs (115 atoms): 1,354 to 2,599 s each on 4 vCPUs (AMD EPYC, Intel Xeon).", "r²SCAN relaxation of the glass in the DFT code, 6 runs (115 atoms): 100 to 635 s each on 16 vCPUs (AMD EPYC, Intel Xeon).", "levels of the glass in the DFT code, once with HSE06 and twice with dielectric-dependent PBE0, 6 runs (115 atoms): 388 to 642 s each on 16 vCPUs (AMD EPYC).", "melt and quench of the insulator on the channel with PET-MAD, 10 runs (297 atoms): 1,052 to 3,020 s each on 16 vCPUs (AMD EPYC, Intel Xeon).", "r²SCAN relaxation of the stack in the DFT code, 10 runs (387 atoms): 368 to 749 s each on 16 vCPUs (AMD EPYC, Intel Xeon)."]}